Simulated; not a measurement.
{"formula": "MgZn3Se4", "space_group": "P-43m", "property": "a dopant's or impurity's charge states, levels and formation energy", "of": {"defect": "Mo on Mg's site"}, "series": ["Guests on Mg's site in MgZn3Se4 (P-43m)", "Mo on Mg's site in different crystals"], "results": {"r²SCAN": {"method": {"name": "r²SCAN supercell at one k-point, searched from several starting structures in PBEsol, corrected for its size, and set against HSE06's band edges, with the energies of the states that are stable or nearly so from a larger supercell of 96 atoms", "program": "VASP 6.6.1 for the supercells and the alignment of the band edges, and our DFT code for the host's permittivities, gap in HSE06 and competing phases, with our own scripts for the search, the relaxations and the size correction", "known_error": "As it's run here, against 33 measured levels of 4d and 5d metals on a site (21 in Si or Ge), this method was 0.18 eV off on average, or 14% of the gap (35% at worst), and mostly too high, where guessing mid-gap is 26% off. Any that it didn't find in the gap (5) count as at its edge. That passed our mark. The tests of the method as it's run here weren't blind: the calculation, and our rules for which values count, were refined after results on those cases had been seen, though nothing was fitted to them. Formation energies were checked only for 8 interstitial 3d metals in Si, and were 0.43 eV (16%) from measured ones on average, and mostly too low.", "formation_energies": "They are VASP's, all lowered by 0.05 eV, which is our DFT code's difference from it on single points at a charge of +1, each with its own elements. That is because VASP's PAW files here are lighter."}, "values": {"host_band_gap_in_HSE06_eV": 2.64, "stable_charges": [2, 1, 0, -1], "transition_levels": [{"charges": "+2/+1", "above_valence_band_eV": 1.19, "below_conduction_band_eV": 1.45}, {"charges": "+1/0", "above_valence_band_eV": 1.78, "below_conduction_band_eV": 0.86}, {"charges": "0/-1", "above_valence_band_eV": 2.58, "below_conduction_band_eV": 0.06}], "formation_energy_with_fermi_level_at_valence_band_top_eV": {"+4": 0.69, "+3": 0.13, "+2": -0.23, "+1": 0.96, "0": 2.75, "-1": 5.32, "-2": 8.3}, "formation_energy_with_fermi_level_in_mid_gap_eV": 2.28, "growth_for_these_energies": {"favours_the_defect": "most", "chemical_potentials_from_elements_at_0_K_eV": {"Mo": 0.0, "Mg": -1.83}, "in_equilibrium_with": ["the phases into which the crystal would decompose, in its place", "elemental Mo", "solid MoSe₂ from the Materials Project", "solid MgSe from the Materials Project"]}, "unpaired_electrons": {"+2": 2, "+1": 3, "0": 4, "-1": 5}, "capture_of_a_carrier": {"charge_before": 2, "captures": "electron", "zero_phonon_line_eV": 1.45, "relaxation_energy_eV": 0.41, "mean_phonon_energy_meV": 21, "huang_rhys_factor": 19.0, "classical_barrier_to_nonradiative_capture_eV": 0.66, "emission_peak_if_radiative_eV": 1.04, "emission_width_at_300_K_eV": 0.35}}, "bader_charges": {"method": "Bader's partition of r²SCAN's density in our DFT code, on VASP's structures and spins, in units of e. They are usually much smaller than formal charges.", "by_the_cell's_charge": {"+2": {"guest": 1.3, "atom_that_it_replaces": 1.64, "nearest_neighbours": [{"element": "Se", "count": 4, "mean_charge": -0.75, "in_the_perfect_crystal": -1.04}]}, "+1": {"guest": 1.19, "atom_that_it_replaces": 1.64, "nearest_neighbours": [{"element": "Se", "count": 4, "mean_charge": -0.82, "in_the_perfect_crystal": -1.04}]}, "0": {"guest": 0.99, "atom_that_it_replaces": 1.64, "nearest_neighbours": [{"element": "Se", "count": 4, "mean_charge": -0.87, "in_the_perfect_crystal": -1.04}]}, "−1": {"guest": 0.68, "atom_that_it_replaces": 1.64, "nearest_neighbours": [{"element": "Se", "count": 4, "mean_charge": -0.91, "in_the_perfect_crystal": -1.04}]}}}, "second_code": {"method": "Our DFT code repeated the stable states in r²SCAN as single points on VASP's structures and spins, with its own PAW files and its own energies of the elements. It then searched each for a lower electronic state, with the spin free and the atoms held. The structures, the band edges, any change in a larger supercell and any hydrogen-like estimate are taken from the first calculation, so those aren't checked.", "levels_above_valence_band": {"(+2/+1)": {"VASP_eV": 1.19, "dft_eV": 1.18, "difference_as_percent_of_the_gap": -0.4}, "(+1/0)": {"VASP_eV": 1.78, "dft_eV": 1.78, "difference_as_percent_of_the_gap": -0.2}, "(0/−1)": {"VASP_eV": 2.58, "dft_eV": 2.58, "difference_as_percent_of_the_gap": 0.2}}, "formation_energy_from_the_elements_in_mid_gap": {"VASP_eV": 4.16, "dft_eV": 4.11, "difference_as_percent": -1.2}, "search_by_charge": {"+2": "It found no state more than 0.05 eV lower.", "+1": "It found no state more than 0.05 eV lower.", "0": "It found no state more than 0.05 eV lower.", "−1": "It found no state more than 0.05 eV lower."}}}, "HSE06": {"method": {"name": "HSE06 supercell at one k-point, with the atoms relaxed from where r²SCAN left them after a search in PBEsol, and corrected for its size, with r²SCAN's changes of energy in a larger supercell of 96 atoms", "program": "Our DFT code, after the semilocal runs in VASP 6.6.1, with our own scripts for the search, the relaxations and the size correction", "known_error": "As it's run here, against 33 measured levels of 4d and 5d metals on a site (21 in Si or Ge), this method was 0.12 eV off on average, or 10% of the gap (32% at worst), and mostly too high, where guessing mid-gap is 26% off. Any that it didn't find in the gap (6) count as at its edge. That passed our mark. The tests of the method as it's run here weren't blind: the calculation, and our rules for which values count, were refined after results on those cases had been seen, though nothing was fitted to them."}, "values": {"host_band_gap_eV": 2.64, "stable_charges": [2, 1, 0, -1], "transition_levels": [{"charges": "+2/+1", "above_valence_band_eV": 1.02, "below_conduction_band_eV": 1.62}, {"charges": "+1/0", "above_valence_band_eV": 1.64, "below_conduction_band_eV": 1.0}, {"charges": "0/-1", "above_valence_band_eV": 2.59, "below_conduction_band_eV": 0.05}]}}, "DD-RSH-CAM": {"method": {"name": "DD-RSH-CAM supercell at one k-point, with the atoms relaxed from where r²SCAN left them after a search in PBEsol, and corrected for its size, with r²SCAN's changes of energy in a larger supercell of 96 atoms", "program": "Our DFT code, after the semilocal runs in VASP 6.6.1, with our own scripts for the search, the relaxations and the size correction", "known_error": "As it's run here, against 31 measured levels of 4d and 5d metals on a site (21 in Si or Ge), this method was 0.17 eV off on average, or 13% of the gap (32% at worst), and mostly too high, where guessing mid-gap is 25% off. Any that it didn't find in the gap (6) count as at its edge. That passed our mark. It gave no value for 2 more. The tests of the method as it's run here weren't blind: the calculation, and our rules for which values count, were refined after results on those cases had been seen, though nothing was fitted to them."}, "values": {"host_band_gap_eV": 3.37, "stable_charges": [2, 1, 0, -1], "transition_levels": [{"charges": "+2/+1", "above_valence_band_eV": 1.19, "below_conduction_band_eV": 2.18}, {"charges": "+1/0", "above_valence_band_eV": 1.9, "below_conduction_band_eV": 1.47}, {"charges": "0/-1", "above_valence_band_eV": 2.95, "below_conduction_band_eV": 0.42}], "capture_of_a_carrier": {"charge_before": 0, "captures": "hole", "zero_phonon_line_eV": 1.9, "relaxation_energy_eV": 0.48, "mean_phonon_energy_meV": 22, "huang_rhys_factor": 21.9, "classical_barrier_to_nonradiative_capture_eV": 1.07, "emission_peak_if_radiative_eV": 1.43, "emission_width_at_300_K_eV": 0.38}}}}, "formation_energy_from_the_elements_in_mid_gap": {"about": "The guest comes from its element at 0 K, and any atom that it replaces returns to its own, so no compound limits their chemical potentials. The Fermi level is in the middle of HSE06's gap, and each method has its own lowest charge there. The elements have r²SCAN's structures and magnetic orders in each method, but for weak moments and moves worth under 0.05 eV, and any change that r²SCAN found in a larger supercell is added in each. Unless it's noted otherwise, the r²SCAN and rev-vdW-DF2 values are VASP's, shifted by our DFT code's difference from it on single points in r²SCAN. The HSE06 value comes from the same code and supercells as its levels, with no dispersion forces. The rev-vdW-DF2 value comes from single points in VASP on r²SCAN's structures and spins, at each charge within 0.5 eV of the lowest in r²SCAN. HSE06's and rev-vdW-DF2's formation energies haven't been checked against measurements. The charge in mid-gap is +1 in r²SCAN, +1 in HSE06, +2 in rev-vdW-DF2. HSE06's value rests on elemental Mo, and a hybrid is poorly suited to a metal with partly filled d bands.", "r²SCAN": {"program": "VASP, shifted towards our DFT code", "charge": 1, "energy_eV": 4.11}, "HSE06": {"program": "our DFT code", "charge": 1, "energy_eV": 3.91, "by_charge_with_fermi_level_at_valence_band_top_eV": {"+2": 1.57, "+1": 2.59, "0": 4.23, "−1": 6.82}}, "rev-vdW-DF2": {"program": "VASP, shifted towards our DFT code", "charge": 2, "energy_eV": 4.4}, "agreement": {"on_the_sign": "they agree", "spread_eV": 0.49, "spread_as_percent_of_the_mean_size": 12}}, "explaining_quantities": {"about": "These are for the first supercell, and the charges that came out stable, except those whose energy is only an estimate. Each functional relaxes from the last one's structure, and stops once it's predicted to gain under 8 meV more (16 in r²SCAN, after its first step), so distances may be a few hundredths of an Å off its own minimum, or still the last one's. One k-point can split bonds that should be equal, by as much as 6% for a soft centre in a narrow gap, and so a splitting of that size doesn't show a real distortion. A guest's move off its site may be false too. Orbitals are Kohn–Sham ones at the supercell's one k-point, which misses the band edges, and count from that functional's own valence-band top with no correction for the cell's charge, so they aren't transition levels. The nearest atoms needn't all be bonded.", "host_band_edges_on_r²SCAN's_structure_with_the_mean_potentials_aligned": {"r²SCAN": {"valence_band_top_eV": 0.0, "conduction_band_bottom_eV": 2.12}, "HSE06": {"valence_band_top_eV": -0.35, "conduction_band_bottom_eV": 2.29}}, "host_static_permittivity_in_r²SCAN_principal_values": [8.8, 8.8, 8.8], "r²SCAN": {"moments_and_shares": "within VASP's atomic spheres", "nearest_atoms_of_the_replaced_atom_Å": {"Se": [2.54, 2.54, 2.54, 2.54]}, "by_charge": {"+2": {"nearest_atoms_Å": {"Se": [2.45, 2.45, 2.45, 2.45]}, "guest_off_its_site_Å": 0.01, "largest_move_of_a_host_atom_Å": 0.12, "the_cell's_moment_μB": 2, "moment_on_the_guest_μB": 1.67, "highest_filled_orbital": {"eV": -0.15, "percent_on_the_guest": 51}, "lowest_empty_orbital": {"eV": 1.45, "percent_on_the_guest": 65}}, "+1": {"nearest_atoms_Å": {"Se": [2.51, 2.51, 2.52, 2.52]}, "guest_off_its_site_Å": 0.16, "largest_move_of_a_host_atom_Å": 0.15, "the_cell's_moment_μB": 3, "moment_on_the_guest_μB": 2.41, "highest_filled_orbital": {"eV": 1.01, "percent_on_the_guest": 62}, "lowest_empty_orbital": {"eV": 1.71, "percent_on_the_guest": 68}}, "0": {"nearest_atoms_Å": {"Se": [2.58, 2.58, 2.58, 2.58]}, "guest_off_its_site_Å": 0.0, "largest_move_of_a_host_atom_Å": 0.13, "the_cell's_moment_μB": 4, "moment_on_the_guest_μB": 3.1, "highest_filled_orbital": {"eV": 1.5, "percent_on_the_guest": 70}, "lowest_empty_orbital": {"eV": 2.12, "percent_on_the_guest": 70}}, "-1": {"nearest_atoms_Å": {"Se": [2.64, 2.65, 2.65, 2.68]}, "guest_off_its_site_Å": 0.09, "largest_move_of_a_host_atom_Å": 0.13, "the_cell's_moment_μB": 5, "moment_on_the_guest_μB": 3.67, "highest_filled_orbital": {"eV": 2.15, "percent_on_the_guest": 76}, "lowest_empty_orbital": {"eV": 3.63, "percent_on_the_guest": 4}}}}, "HSE06": {"moments_and_shares": "Hirshfeld's and Voronoi's, in our DFT code", "nearest_atoms_of_the_replaced_atom_Å": {"Se": [2.54, 2.54, 2.54, 2.54]}, "by_charge": {"+2": {"nearest_atoms_Å": {"Se": [2.42, 2.42, 2.43, 2.43]}, "guest_off_its_site_Å": 0.02, "largest_move_of_a_host_atom_Å": 0.13, "the_cell's_moment_μB": 2, "moment_on_the_guest_μB": 1.63, "highest_filled_orbital": {"eV": -0.27, "percent_on_the_guest": 31}, "lowest_empty_orbital": {"eV": 2.07, "percent_on_the_guest": 49}}, "+1": {"nearest_atoms_Å": {"Se": [2.5, 2.5, 2.5, 2.51]}, "guest_off_its_site_Å": 0.16, "largest_move_of_a_host_atom_Å": 0.16, "the_cell's_moment_μB": 3, "moment_on_the_guest_μB": 2.44, "highest_filled_orbital": {"eV": 0.83, "percent_on_the_guest": 45}, "lowest_empty_orbital": {"eV": 2.34, "percent_on_the_guest": 54}}, "0": {"no_atom_moved_in_this_functional": true, "nearest_atoms_Å": {"Se": [2.58, 2.58, 2.58, 2.58]}, "guest_off_its_site_Å": 0.0, "largest_move_of_a_host_atom_Å": 0.13, "the_cell's_moment_μB": 4, "moment_on_the_guest_μB": 3.24, "highest_filled_orbital": {"eV": 1.33, "percent_on_the_guest": 53}, "lowest_empty_orbital": {"eV": 2.84, "percent_on_the_guest": 56}}, "-1": {"nearest_atoms_Å": {"Se": [2.62, 2.62, 2.62, 2.65]}, "guest_off_its_site_Å": 0.07, "largest_move_of_a_host_atom_Å": 0.11, "the_cell's_moment_μB": 5, "moment_on_the_guest_μB": 3.88, "highest_filled_orbital": {"eV": 2.12, "percent_on_the_guest": 59}, "lowest_empty_orbital": {"eV": 4.19, "percent_on_the_guest": 2}}}}, "DD-RSH-CAM": {"moments_and_shares": "Hirshfeld's and Voronoi's, in our DFT code", "nearest_atoms_of_the_replaced_atom_Å": {"Se": [2.53, 2.53, 2.53, 2.53]}, "by_charge": {"+2": {"nearest_atoms_Å": {"Se": [2.42, 2.42, 2.43, 2.43]}, "guest_off_its_site_Å": 0.02, "largest_move_of_a_host_atom_Å": 0.12, "the_cell's_moment_μB": 2, "moment_on_the_guest_μB": 1.71, "highest_filled_orbital": {"eV": -0.42, "percent_on_the_guest": 17}, "lowest_empty_orbital": {"eV": 2.6, "percent_on_the_guest": 49}}, "+1": {"nearest_atoms_Å": {"Se": [2.5, 2.5, 2.52, 2.52]}, "guest_off_its_site_Å": 0.17, "largest_move_of_a_host_atom_Å": 0.17, "the_cell's_moment_μB": 3, "moment_on_the_guest_μB": 2.53, "highest_filled_orbital": {"eV": 0.64, "percent_on_the_guest": 40}, "lowest_empty_orbital": {"eV": 2.93, "percent_on_the_guest": 54}}, "0": {"nearest_atoms_Å": {"Se": [2.59, 2.59, 2.59, 2.59]}, "guest_off_its_site_Å": 0.0, "largest_move_of_a_host_atom_Å": 0.15, "the_cell's_moment_μB": 4, "moment_on_the_guest_μB": 3.32, "highest_filled_orbital": {"eV": 1.21, "percent_on_the_guest": 50}, "lowest_empty_orbital": {"eV": 3.51, "percent_on_the_guest": 56}}, "-1": {"nearest_atoms_Å": {"Se": [2.62, 2.62, 2.62, 2.64]}, "guest_off_its_site_Å": 0.08, "largest_move_of_a_host_atom_Å": 0.12, "the_cell's_moment_μB": 5, "moment_on_the_guest_μB": 3.95, "highest_filled_orbital": {"eV": 2.13, "percent_on_the_guest": 58}, "lowest_empty_orbital": {"eV": 4.91, "percent_on_the_guest": 2}}}}}, "structure": {"host": {"relaxed_in": "r²SCAN", "relaxed_by": "our DFT code", "cell": {"a": 5.738}, "sites": [["Mg", "1a", 0, 0, 0], ["Zn", "3c", 0, 0.5, 0.5], ["Se", "4e", 0.2562, 0.2562, 0.2562]], "starting_structure": "an ordered model of a disordered alloy, made by putting other elements into a structure from the Materials Project or the Crystallography Open Database and relaxing it with the learned potential PET-OMat"}, "defect_in_r²SCAN": {"supercell_vectors_Å": [[-5.738, -5.738, 5.738], [-5.738, 5.738, 5.738], [-5.738, 0.0, -11.475]], "the_16_nearest_atoms_from_the_guest_by_charge_Å": {"+2": [["Se", 1.42, 1.41, 1.41], ["Se", -1.41, 1.41, -1.42], ["Se", 1.42, -1.41, -1.42], ["Se", -1.41, -1.42, 1.41], ["Zn", 0.1, -2.9, 2.89], ["Zn", -0.09, -2.9, -2.9], ["Zn", -2.9, -2.9, -0.09], ["Zn", -2.9, 0.08, 2.9], ["Zn", 2.91, -2.9, 0.09], ["Zn", -0.05, 2.89, 2.92], ["Zn", -2.92, 2.9, 0.06], ["Zn", 0.06, 2.9, -2.92], ["Zn", 2.92, 2.9, -0.07], ["Zn", 2.91, 0.08, -2.91], ["Zn", 2.92, -0.09, 2.91], ["Zn", -2.91, -0.09, -2.92]], "+1": [["Se", 1.41, 1.54, 1.4], ["Se", -1.43, 1.54, -1.38], ["Se", -1.56, -1.23, 1.54], ["Se", 1.56, -1.25, -1.53], ["Zn", -0.04, -2.68, -2.87], ["Zn", 0.03, -2.68, 2.88], ["Zn", 2.91, -2.69, 0.04], ["Zn", -2.92, -2.69, -0.02], ["Zn", -2.91, 0.11, -2.86], ["Zn", 2.89, 0.11, 2.88], ["Zn", 0.01, 3.01, -2.85], ["Zn", -0.02, 3.01, 2.87], ["Zn", 2.87, 3.01, -0.03], ["Zn", -2.88, 3.02, 0.05], ["Zn", 2.96, 0.23, -2.95], ["Zn", -2.97, 0.23, 2.97]], "0": [["Se", -1.54, -1.38, 1.54], ["Se", 1.54, -1.38, -1.54], ["Se", -1.53, 1.39, -1.54], ["Se", 1.54, 1.38, 1.55], ["Zn", 2.86, 2.8, 0.01], ["Zn", -2.86, 2.81, -0.01], ["Zn", 2.86, -2.81, 0.0], ["Zn", -2.87, -2.81, 0.0], ["Zn", -0.01, -2.81, 2.86], ["Zn", 0.0, -2.81, -2.86], ["Zn", 0.02, 2.82, 2.87], ["Zn", -0.01, 2.82, -2.86], ["Zn", -2.94, -0.03, -2.95], ["Zn", 2.94, -0.05, 2.95], ["Zn", -2.96, 0.02, 2.95], ["Zn", 2.97, 0.01, -2.95]], "-1": [["Se", -1.6, 1.48, -1.49], ["Se", 1.48, -1.61, -1.48], ["Se", 1.5, 1.48, 1.61], ["Se", -1.53, -1.57, 1.54], ["Zn", -0.06, 2.81, -2.82], ["Zn", 2.82, -0.08, -2.8], ["Zn", 2.81, 2.82, 0.07], ["Zn", -0.04, 2.82, 2.93], ["Zn", -2.92, 2.83, 0.05], ["Zn", -2.93, -0.05, -2.82], ["Zn", 2.83, -0.05, 2.94], ["Zn", 2.83, -2.95, 0.04], ["Zn", -0.03, -2.96, -2.83], ["Zn", -2.9, -0.1, 2.91], ["Zn", -2.91, -2.94, 0.08], ["Zn", -0.08, -2.94, 2.92]]}}}, "notes": {"on all the methods": ["Charges from +4 to −4 were calculated, in a supercell of 48 atoms whose images lie 9.9 Å apart. There, at one mean-value k-point, away from Γ, VASP relaxed 91 defect structures with PBEsol, and then, with r²SCAN, the best at each charge that the defect held. A relaxation stops, often at its first step in the second functional, once it is predicted to gain under 4 meV more in the first or 8 meV in the second (16 after its first step), and that gain is counted. One that runs out of steps may have up to 50 meV left. The size correction (after Kumagai and Oba) uses a static permittivity of 8.8. Of the structures in PBEsol, 36 began from random distortions, at charges of +3, +2, +1, 0 and −2. Where PBEsol left other forms near the best there, the lowest few were relaxed in r²SCAN too. Last, five in PBEsol began from the best structure of a nearby charge, which led to a lower state at a charge of −1. That stage, with its finds carried to nearby charges, lowered the first supercell's own state by 0.87 eV at −1.", "Only the nearest neighbours are listed, so longer bonds may be left out.", "Every value leaves out spin–orbit coupling, which in r²SCAN narrows the host's gap by 0.12 eV (6%).", "The host was relaxed with its symmetry kept. On a coarser k-mesh that both codes took, VASP's gap with the supercell's PAW files differs from our DFT code's in HSE06 by −0.017 eV (−0.7%), and in DD-RSH-CAM by −0.040 eV (−1.2%).", "DD-RSH-CAM's share of exact exchange comes from the electronic permittivity in r²SCAN, and wasn't made self-consistent. Fitted to the screening in the random-phase approximation on r²SCAN's bands, its inverse range is 1.21 Å⁻¹.", "The search can still miss a lower structure. In 91 settled defects of a random sample, twelve further random starting structures at each charge that they held lowered the least energy at some Fermi level by over 0.1 eV in 11, in r²SCAN's first supercell. The median of those falls was 0.4 eV (17% of the gap), and the largest 1.9 eV. Counting unstable charges too, 27 of 424 states fell by over 0.1 eV. This record's values include no such further random structures.", "To scale any error here, 0.1 eV is 3.8% of this crystal's gap in HSE06. The tests and other runs of ours that the methods' notes cite mostly used earlier builds of the programs."], "on r²SCAN": ["Aligned by the mean electrostatic potential, HSE06's valence-band top lies 0.35 eV below r²SCAN's, and its conduction-band bottom 0.17 eV above r²SCAN's, whose gap is 2.12 eV with the supercell's settings. Unless it is said below, a deep level stays put while those edges move, so its depth changes by that edge's shift.", "With r²SCAN, VASP also relaxed the states that are stable or nearly so in a larger supercell, of 96 atoms whose images lie 14.1 Å apart, and corrected them likewise. That changed their energies by −0.07 eV at +2, +0.02 eV at +1, +0.01 eV at 0 and −0.04 eV at −1. The results include those changes, while the structures and the relaxation that follows a capture are the first cell's. Any other charge takes the change of the nearest one that was repeated. Counting from the valence-band top, the first cell alone gave (+2/+1) at 1.10 eV; (+1/0) at 1.80 eV; (0/−1) at 2.62 eV.", "At a charge of +2, with two unpaired electrons and 91% of the atoms' spin on one Mo, it has 4 Se at 2.45 Å, where Mg had 4 Se at 2.55 Å. At a charge of +1, with three unpaired electrons and 92% of the atoms' spin on one Mo, it has 4 Se at 2.52 Å, where Mg had 4 Se at 2.55 Å. At a charge of 0, with four unpaired electrons and 94% of the atoms' spin on one Mo, it has 4 Se at 2.58 Å, where Mg had 4 Se at 2.55 Å. At a charge of −1, with five unpaired electrons and 93% of the atoms' spin on one Mo, it has 4 Se at 2.64 to 2.68 Å, where Mg had 4 Se at 2.55 Å.", "These energies put the crystal 14 meV per atom above its competing phases of other formulas, which is within the functional's error, so it is taken as level with them, which narrows the chemical potentials' range or fixes them.", "At a charge of +2 the defect can capture an electron from the conduction-band bottom, which frees 1.45 eV. The atoms then move, by 3.9 amu^½ Å in mass-weighted distance, and give 0.41 eV to phonons, so the emission peaks at 1.04 eV. Of that relaxation, 0.09 eV is the correction for the cell's size, mostly for the ions' polarisation beyond it. The motion and its forces are only those within the cell. By the forces that set off that motion, the phonons' mean energy is 21 meV, and so the Huang–Rhys factor is 19. That makes the band 0.22 eV wide at half its height in the cold, and 0.35 eV at 300 K. The two states' parabolas cross 0.66 eV up, which is the classical barrier to capture without light. Any error in HSE06's gap passes into these energies. Stiff modes rule the phonons' mean energy, so the Huang–Rhys factor is a lower bound. This isn't the light of a transition within Mo's own d or f shells, which wasn't calculated. In our tests of an earlier version of this method in GaN, emission peaks were 0.15 to 0.9 eV too low, or 4 to 26% of its gap.", "Where Mo has a partly filled d or f shell, its levels are less sure, since r²SCAN misplaces such a shell.", "With the Fermi level at the valence-band top, the formation energy is 12.51 eV at a charge of −3 and 17.30 eV at −4. By these runs those charges are never stable, and in a larger cell the defect may not keep them.", "With the Fermi level less than 0.11 eV above the valence-band top its energy is below zero, so it would form until it had pushed the Fermi level back.", "At a charge of −2, where it isn't stable, the last carriers may be the band's own, which only so small a cell holds near the defect. The size correction reaches 3.2 eV in the first supercell, so the energy at a charge of +4 and +3 is less sure. The level (0/−1) lies inside r²SCAN's own conduction band, and would leave the gap if it moved with that edge to HSE06's. The level (0/−1) lies so near the conduction-band bottom that the charge −1 may not be stable. HSE06 often makes so wide a gap too narrow, by a few tenths of an eV or, in the widest, by over 2 eV, so levels may lie further from one edge or both than is given, and one just inside the true gap may be missed. The edges' error also passes into the formation energies of charged states, and of those with a shallow or localised carrier.", "The chemical potentials rest on energies at 0 K in r²SCAN, by our DFT code, of the elements, the host and any competing phases, each relaxed within its symmetry and searched for lower magnetic states in small cells. Those phases were picked from lists of known and predicted crystals by earlier calculations and learned potentials' estimates, so one may have been missed. Unmeasured cells that seem to be only the host with a little of the guest weren't counted."], "on HSE06": ["Our DFT code then relaxed the perfect cell and 13 of the defect's structures in HSE06, on the same lattice. The perfect cell's atoms hardly moved. The valence-band top and the gap of 2.64 eV are HSE06's by our DFT code for the crystal's own cell, whose atoms were relaxed likewise, but on a k-mesh and with its symmetry kept. That hardly changed the gap.", "At each structure's end our DFT code searched for a lower electronic state, with the net spin free. The atoms were held in that search, so it can miss a state that is lower only once they have moved. For the states that count it found none more than 0.03 eV lower.", "With r²SCAN, VASP also relaxed the states that are stable or nearly so in a larger supercell, of 96 atoms whose images lie 14.1 Å apart, and corrected them likewise. That changed their energies by −0.07 eV at +2, +0.02 eV at +1, +0.01 eV at 0 and −0.04 eV at −1. HSE06 wasn't run in that cell, and its energies at those charges are given the same changes. Any other charge takes the change of the nearest one that was repeated.", "Counting from the valence-band top, the study from r²SCAN's energies, in the same gap, has (+2/+1) at 1.19 eV; (+1/0) at 1.78 eV; (0/−1) at 2.58 eV.", "At a charge of +2, with two unpaired electrons and 81% of the atoms' spin on one Mo, it has 4 Se at 2.42 Å, where Mg had 4 Se at 2.55 Å. At a charge of +1, with three unpaired electrons and 81% of the atoms' spin on one Mo, it has 4 Se at 2.50 Å, where Mg had 4 Se at 2.55 Å. At a charge of 0, with four unpaired electrons and 81% of the atoms' spin on one Mo, it has 4 Se at 2.58 Å, where Mg had 4 Se at 2.55 Å. At a charge of −1, with five unpaired electrons and 78% of the atoms' spin on one Mo, it has 4 Se at 2.62 to 2.65 Å, where Mg had 4 Se at 2.55 Å.", "The defect's own relaxation in HSE06 gained 0.02 eV at +4, 0.02 eV at +3, 0.01 eV at +2, 0.01 eV at +1, 0.00 eV at 0, 0.02 eV at −1, 0.01 eV at −2, 0.01 eV at −3 and 0.01 eV at −4.", "Of that relaxation, 0.09 eV is the correction for the cell's size, mostly for the ions' polarisation beyond it. The motion and its forces are only those within the cell. By the forces that set off that motion, the phonons' mean energy is 23 meV, and so the Huang–Rhys factor is 22. That makes the band 0.25 eV wide at half its height in the cold, and 0.39 eV at 300 K. The two states' parabolas cross 0.63 eV up, which is the classical barrier to capture without light. Any error in HSE06's gap passes into these energies. Stiff modes rule the phonons' mean energy, so the Huang–Rhys factor is a lower bound. This isn't the light of a transition within Mo's own d or f shells, which wasn't calculated. This hybrid's light, as it's calculated here, wasn't checked against measurement.", "Where Mo has a partly filled d or f shell, its levels are less sure, since its starting structures and spins come from semilocal functionals, and a hybrid too can misplace such a shell.", "The level (0/−1) lies so near the conduction-band bottom that the charge −1 may not be stable. HSE06 often makes so wide a gap too narrow, by a few tenths of an eV or, in the widest, by over 2 eV, so levels may lie further from one edge or both than is given, and one just inside the true gap may be missed."], "on DD-RSH-CAM": ["Our DFT code then relaxed the perfect cell and 13 of the defect's structures in DD-RSH-CAM, on the same lattice. The perfect cell's atoms moved by up to 0.02 Å, which gained 0.03 eV, and the defect's structures were given the same moves beforehand. The valence-band top and the gap of 3.37 eV are DD-RSH-CAM's by our DFT code for the crystal's own cell, whose atoms were relaxed likewise, but on a k-mesh and with its symmetry kept. That widened the gap by 0.01 eV. DD-RSH-CAM's share of exact exchange falls from 100% at short range to 17% at long range, which is the inverse of the crystal's electronic permittivity, and is half way between at 0.4 Å.", "At each structure's end our DFT code searched for a lower electronic state, with the net spin free. The atoms were held in that search, so it can miss a state that is lower only once they have moved. For the states that count it found none more than 0.03 eV lower.", "With r²SCAN, VASP also relaxed the states that are stable or nearly so in a larger supercell, of 96 atoms whose images lie 14.1 Å apart, and corrected them likewise. That changed their energies by −0.07 eV at +2, +0.02 eV at +1, +0.01 eV at 0 and −0.04 eV at −1. DD-RSH-CAM wasn't run in that cell, and its energies at those charges are given the same changes. Any other charge takes the change of the nearest one that was repeated.", "As the Fermi level rises through the gap, the defect's charge goes from +2 to +1, then 0, then −1. (+2/+1) lies 1.19 eV above the valence-band top and 2.18 eV below the conduction-band bottom. (+1/0) lies 1.90 eV above the valence-band top and 1.47 eV below the conduction-band bottom. (0/−1) lies 2.95 eV above the valence-band top and 0.42 eV below the conduction-band bottom.", "Counting from the valence-band top, the study from r²SCAN's energies, in HSE06's gap of 2.6 eV, has (+2/+1) at 1.19 eV; (+1/0) at 1.78 eV; (0/−1) at 2.58 eV. That puts (+2/+1) 1.45 eV, (+1/0) 0.86 eV and (0/−1) 0.06 eV below HSE06's conduction-band bottom.", "At a charge of +2, with two unpaired electrons and 85% of the atoms' spin on one Mo, it has 4 Se at 2.43 Å, where Mg had 4 Se at 2.53 Å. At a charge of +1, with three unpaired electrons and 84% of the atoms' spin on one Mo, it has 4 Se at 2.51 Å, where Mg had 4 Se at 2.53 Å. At a charge of 0, with four unpaired electrons and 83% of the atoms' spin on one Mo, it has 4 Se at 2.59 Å, where Mg had 4 Se at 2.53 Å. At a charge of −1, with five unpaired electrons and 79% of the atoms' spin on one Mo, it has 4 Se at 2.62 to 2.64 Å, where Mg had 4 Se at 2.53 Å.", "The defect's own relaxation in DD-RSH-CAM gained 0.02 eV at +4, 0.01 eV at +3, 0.00 eV at +2, 0.00 eV at +1, 0.01 eV at 0, 0.01 eV at −1, 0.04 eV at −2, 0.03 eV at −3 and 0.04 eV at −4.", "At a charge of 0 the defect can capture a hole from the valence-band top, which frees 1.90 eV. The atoms then move, by 4.2 amu^½ Å in mass-weighted distance, and give 0.48 eV to phonons, so the emission peaks at 1.43 eV. Of that relaxation, 0.12 eV is the correction for the cell's size, mostly for the ions' polarisation beyond it. The motion and its forces are only those within the cell. By the forces that set off that motion, the phonons' mean energy is 22 meV, and so the Huang–Rhys factor is 22. That makes the band 0.24 eV wide at half its height in the cold, and 0.38 eV at 300 K. The two states' parabolas cross 1.1 eV up, which is the classical barrier to capture without light. Any error in DD-RSH-CAM's gap passes into these energies. Stiff modes rule the phonons' mean energy, so the Huang–Rhys factor is a lower bound. This isn't the light of a transition within Mo's own d or f shells, which wasn't calculated. This hybrid's light, as it's calculated here, wasn't checked against measurement.", "Where Mo has a partly filled d or f shell, its levels are less sure, since its starting structures and spins come from semilocal functionals, and a hybrid too can misplace such a shell."]}, "run_times": ["HSE06 single point, with a search for lower states, in our DFT code, 2 runs (48 atoms): 113 to 483 s each on 8 vCPUs (AMD EPYC).", "HSE06 relaxation, with a search for lower states, in our DFT code, 15 runs (48 atoms): 54 to 3,180 s each on 8 vCPUs (AMD EPYC, Intel Xeon).", "HSE06 band edges of the host in our DFT code (8 atoms): 8 s on 16 vCPUs (AMD EPYC).", "HSE06 relaxation of the host's own cell in our DFT code (8 atoms): 14 s on 8 vCPUs (AMD EPYC).", "HSE06 band edges of the host in our DFT code (8 atoms): 13 s on 8 vCPUs (AMD EPYC).", "DD-RSH-CAM single point, with a search for lower states, in our DFT code, 2 runs (48 atoms): 151 to 1,120 s each on 8 vCPUs (AMD EPYC, Intel Xeon).", "DD-RSH-CAM relaxation, with a search for lower states, in our DFT code, 15 runs (48 atoms): 108 to 4,472 s each on 8 vCPUs (AMD EPYC, Intel Xeon).", "DD-RSH-CAM band edges of the host in our DFT code (8 atoms): 13 s on 16 vCPUs (AMD EPYC).", "DD-RSH-CAM relaxation of the host's own cell in our DFT code (8 atoms): 32 s on 8 vCPUs (Intel Xeon).", "DD-RSH-CAM band edges of the host in our DFT code (8 atoms): 18 s on 8 vCPUs (Intel Xeon).", "HSE06 single point of a reference in our DFT code, 2 runs (1 to 2 atoms): 11 to 17 s each on 8 vCPUs (AMD EPYC).", "r²SCAN single point, with a search for lower states, in our DFT code, 5 runs (48 atoms): 40 to 374 s each on 8 vCPUs (AMD EPYC, Intel Xeon).", "r²SCAN single point of a reference in our DFT code, 2 runs (1 to 2 atoms): 3 to 4 s each on 8 vCPUs (AMD EPYC)."]}